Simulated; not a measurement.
{"material": "amorphous Zr₀.₇Ti₀.₃O₁.₇₁N₀.₁₉ on 4H-SiC", "family": "amorphous insulators on GaN and silicon carbide", "design": {"channel": "4H-SiC", "host": "Zr", "guest": "Ti", "share": 0.3, "nitrogen": 0.1}, "what": "one periodic stack of amorphous Zr₀.₇Ti₀.₃O₁.₇₁N₀.₁₉ and 4H-SiC(0001), with two interfaces", "formula": "Ti10Zr23C120H24N8O66Si120", "method": "Quenched from the melt with the learned potential PET-MAD, and partly relaxed in r²SCAN with the channel's inner planes held. The barriers use this stack's line-up, HSE06 edges for the channel, and dielectric-dependent PBE0 edges for the vibrating glass. The channel is two mirrored halves, whose backs are capped with hydrogen and face each other across a gap.", "check_against_measurements": {"summary": "Barriers for holes were compared with 18 photoemission values from three groups, mostly of simple oxides on GaN. A change of insulator within one group's values was 0.63 eV off, against 1.03 eV for predicting no change, but among the metal oxides alone it was hardly better than predicting no change. Barriers for electrons failed the same check (1.6 eV off, no better than no change), and oxynitrides, the interface's own dipole and the other properties are unchecked.", "properties": {"barrier for holes": {"bar": "missed, with an error in a change of 0.63 eV, where 0.5 was allowed and predicting no change gives 1.03", "least_change_taken_as_resolved": "0.65 eV"}}, "failed": {"barrier for electrons": "an error in a change of 1.63 eV, against a bar of 0.50 and 1.60 for predicting no change"}}, "known_limit": "Against 12 measured cases on GaN and SiC, ten of this method's conduction edges were within about 0.8 eV, as often high as low. MgO's was about 3 eV too low, and that of an oxide of Al and Ti 1.5 eV too high. So a change in the barrier for electrons between insulators was no better than predicting none.", "caveats": ["By our own rule, a cell is partly crystallised if its cations' strongest Bragg peak is over half a perfect crystal's. Glassy ones have 0.15 to 0.4 of it, and some lie between.", "The hybrid's gaps of these glasses can miss those of real films by about 2 eV either way. Silica's is 9.9 eV against a measured 8.9 (Afanas'ev and Stesmans, 2000), and MgO's barriers on GaN are 2.3 eV for holes and 0.1 for electrons, against a measured 1.2 and 2.8 (Supardan and colleagues, 2019)."], "quench_ps": 13.8, "partly_crystallised": false, "strongest_bragg_peak_of_the_cations": 0.473, "barriers_ev": {"electrons": -0.1, "holes": 1.421}, "r2scan_gap_at_one_k_point_ev": 1.663, "largest_force_left_ev_angstrom": 0.384, "structure_from_learned_potential": {"lattice_angstrom": [[9.228, 5.328, 0.0], [-9.228, 5.328, 0.0], [0.0, 0.0, 43.571]], "sites_fractional": [["Si", 0.998, 0.5009, 0.6296], ["Si", 0.1637, 0.8368, 0.6284], ["Si", 0.0005, 0.0037, 0.6295], ["Si", 0.1705, 0.3381, 0.6307], ["Si", 0.3296, 0.6742, 0.6285], ["Si", 0.334, 0.1688, 0.6308], ["Si", 0.5002, 0.5062, 0.6292], ["Si", 0.6695, 0.8351, 0.6294], ["Si", 0.4997, 0.0032, 0.6279], ["Si", 0.6647, 0.3344, 0.6296], ["Si", 0.8326, 0.6675, 0.6291], ["Si", 0.8314, 0.1667, 0.6297], ["C", 0.1626, 0.6693, 0.6144], ["C", 0.3316, 0.0022, 0.6145], ["C", 0.1682, 0.1692, 0.6156], ["C", 0.3333, 0.5067, 0.6148], ["C", 0.5015, 0.8359, 0.6152], ["C", 0.4984, 0.336, 0.6157], ["C", 0.668, 0.669, 0.6143], ["C", 0.8339, 0.0018, 0.6146], ["C", 0.6668, 0.1698, 0.6144], ["C", 0.8317, 0.5008, 0.615], ["C", 0.9976, 0.8354, 0.6147], ["C", 0.0004, 0.3347, 0.6159], ["Si", 0.1657, 0.6668, 0.5711], ["Si", 0.3328, 0.0007, 0.5712], ["Si", 0.1671, 0.1672, 0.5719], ["Si", 0.3331, 0.5011, 0.5715], ["Si", 0.5005, 0.8334, 0.5714], ["Si", 0.4994, 0.3335, 0.5718], ["Si", 0.667, 0.6671, 0.5712], ["Si", 0.8336, 0.0003, 0.5714], ["Si", 0.667, 0.1675, 0.5713], ["Si", 0.8328, 0.4999, 0.5715], ["Si", 0.9993, 0.8337, 0.5713], ["Si", 0.0002, 0.3335, 0.572], ["C", 0.1667, 0.5, 0.5568], ["C", 0.3333, 0.8333, 0.5568], ["C", 0.1667, 1.0, 0.5568], ["C", 0.3333, 0.3333, 0.5568], ["C", 0.5, 0.6667, 0.5568], ["C", 0.5, 0.1667, 0.5568], ["C", 0.6667, 0.5, 0.5568], ["C", 0.8333, 0.8333, 0.5568], ["C", 0.6667, 1.0, 0.5568], ["C", 0.8333, 0.3333, 0.5568], ["C", 0.0, 0.6667, 0.5568], ["C", 0.0, 0.1667, 0.5568], ["Si", 0.1667, 0.5, 0.5134], ["Si", 0.3333, 0.8333, 0.5134], ["Si", 0.1667, 1.0, 0.5134], ["Si", 0.3333, 0.3333, 0.5134], ["Si", 0.5, 0.6667, 0.5134], ["Si", 0.5, 0.1667, 0.5134], ["Si", 0.6667, 0.5, 0.5134], ["Si", 0.8333, 0.8333, 0.5134], ["Si", 0.6667, 1.0, 0.5134], ["Si", 0.8333, 0.3333, 0.5134], ["Si", 0.0, 0.6667, 0.5134], ["Si", 0.0, 0.1667, 0.5134], ["C", 0.1667, 0.6667, 0.4989], ["C", 0.3333, 0.0, 0.4989], ["C", 0.1667, 0.1667, 0.4989], ["C", 0.3333, 0.5, 0.4989], ["C", 0.5, 0.8333, 0.4989], ["C", 0.5, 0.3333, 0.4989], ["C", 0.6667, 0.6667, 0.4989], ["C", 0.8333, 0.0, 0.4989], ["C", 0.6667, 0.1667, 0.4989], ["C", 0.8333, 0.5, 0.4989], ["C", 0.0, 0.8333, 0.4989], ["C", 0.0, 0.3333, 0.4989], ["Si", 0.1667, 0.6667, 0.4556], ["Si", 0.3333, 0.0, 0.4556], ["Si", 0.1667, 0.1667, 0.4556], ["Si", 0.3333, 0.5, 0.4556], ["Si", 0.5, 0.8333, 0.4556], ["Si", 0.5, 0.3333, 0.4556], ["Si", 0.6667, 0.6667, 0.4556], ["Si", 0.8333, 0.0, 0.4556], ["Si", 0.6667, 0.1667, 0.4556], ["Si", 0.8333, 0.5, 0.4556], ["Si", 0.0, 0.8333, 0.4556], ["Si", 0.0, 0.3333, 0.4556], ["C", 1.0, 0.5, 0.4413], ["C", 0.1667, 0.8333, 0.4413], ["C", 0.0, 0.0, 0.4413], ["C", 0.1667, 0.3333, 0.4413], ["C", 0.3333, 0.6667, 0.4413], ["C", 0.3333, 0.1667, 0.4413], ["C", 0.5, 0.5, 0.4413], ["C", 0.6667, 0.8333, 0.4413], ["C", 0.5, 1.0, 0.4413], ["C", 0.6667, 0.3333, 0.4413], ["C", 0.8333, 0.6667, 0.4413], ["C", 0.8333, 0.1667, 0.4413], ["Si", 1.0, 0.5, 0.3978], ["Si", 0.1667, 0.8333, 0.3978], ["Si", 0.0, 0.0, 0.3978], ["Si", 0.1667, 0.3333, 0.3978], ["Si", 0.3333, 0.6667, 0.3978], ["Si", 0.3333, 0.1667, 0.3978], ["Si", 0.5, 0.5, 0.3978], ["Si", 0.6667, 0.8333, 0.3978], ["Si", 0.5, 1.0, 0.3978], ["Si", 0.6667, 0.3333, 0.3978], ["Si", 0.8333, 0.6667, 0.3978], ["Si", 0.8333, 0.1667, 0.3978], ["C", 0.1667, 0.6667, 0.3833], ["C", 0.3333, 0.0, 0.3833], ["C", 0.1667, 0.1667, 0.3833], ["C", 0.3333, 0.5, 0.3833], ["C", 0.5, 0.8333, 0.3833], ["C", 0.5, 0.3333, 0.3833], ["C", 0.6667, 0.6667, 0.3833], ["C", 0.8333, 0.0, 0.3833], ["C", 0.6667, 0.1667, 0.3833], ["C", 0.8333, 0.5, 0.3833], ["C", 0.0, 0.8333, 0.3833], ["C", 0.0, 0.3333, 0.3833], ["H", 0.1667, 0.6667, 0.3588], ["H", 0.3333, 0.0, 0.3588], ["H", 0.1667, 0.1667, 0.3588], ["H", 0.3333, 0.5, 0.3588], ["H", 0.5, 0.8333, 0.3588], ["H", 0.5, 0.3333, 0.3588], ["H", 0.6667, 0.6667, 0.3588], ["H", 0.8333, 0.0, 0.3588], ["H", 0.6667, 0.1667, 0.3588], ["H", 0.8333, 0.5, 0.3588], ["H", 0.0, 0.8333, 0.3588], ["H", 0.0, 0.3333, 0.3588], ["Si", 0.0005, 0.4985, 0.9999], ["Si", 0.1678, 0.8328, 0.9999], ["Si", 0.9995, 0.9988, 0.0002], ["Si", 0.1696, 0.3349, 0.9995], ["Si", 0.339, 0.6691, 0.9999], ["Si", 0.3314, 0.168, 0.9993], ["Si", 0.5025, 0.5035, 0.0004], ["Si", 0.6698, 0.8382, 0.9994], ["Si", 0.5001, 0.0007, 0.0008], ["Si", 0.6674, 0.3357, 0.0009], ["Si", 0.8337, 0.6639, 1.0], ["Si", 0.832, 0.1659, 0.9996], ["C", 0.1692, 0.6668, 0.0135], ["C", 0.3333, 0.0014, 0.0138], ["C", 0.1662, 0.1667, 0.0144], ["C", 0.3357, 0.502, 0.0144], ["C", 0.5021, 0.8356, 0.0149], ["C", 0.4986, 0.3342, 0.014], ["C", 0.6688, 0.6695, 0.014], ["C", 0.8351, 0.0018, 0.0143], ["C", 0.6664, 0.1677, 0.0143], ["C", 0.8353, 0.4997, 0.0151], ["C", 0.0007, 0.8317, 0.014], ["C", 0.0005, 0.332, 0.0135], ["Si", 0.1671, 0.6667, 0.0575], ["Si", 0.3332, 0.0004, 0.0576], ["Si", 0.1666, 0.1668, 0.0576], ["Si", 0.3339, 0.5005, 0.0578], ["Si", 0.5004, 0.8336, 0.0579], ["Si", 0.4994, 0.3334, 0.0577], ["Si", 0.667, 0.6673, 0.0576], ["Si", 0.8337, 0.0004, 0.0577], ["Si", 0.6667, 0.1668, 0.0578], ["Si", 0.8338, 0.5, 0.058], ["Si", 0.0, 0.8328, 0.0576], ["Si", 0.9999, 0.3327, 0.0574], ["C", 0.1667, 0.5, 0.0721], ["C", 0.3333, 0.8333, 0.0721], ["C", 0.1667, 1.0, 0.0721], ["C", 0.3333, 0.3333, 0.0721], ["C", 0.5, 0.6667, 0.0721], ["C", 0.5, 0.1667, 0.0721], ["C", 0.6667, 0.5, 0.0721], ["C", 0.8333, 0.8333, 0.0721], ["C", 0.6667, 1.0, 0.0721], ["C", 0.8333, 0.3333, 0.0721], ["C", 0.0, 0.6667, 0.0721], ["C", 0.0, 0.1667, 0.0721], ["Si", 0.1667, 0.5, 0.1156], ["Si", 0.3333, 0.8333, 0.1156], ["Si", 0.1667, 1.0, 0.1156], ["Si", 0.3333, 0.3333, 0.1156], ["Si", 0.5, 0.6667, 0.1156], ["Si", 0.5, 0.1667, 0.1156], ["Si", 0.6667, 0.5, 0.1156], ["Si", 0.8333, 0.8333, 0.1156], ["Si", 0.6667, 1.0, 0.1156], ["Si", 0.8333, 0.3333, 0.1156], ["Si", 0.0, 0.6667, 0.1156], ["Si", 0.0, 0.1667, 0.1156], ["C", 0.1667, 0.6667, 0.13], ["C", 0.3333, 0.0, 0.13], ["C", 0.1667, 0.1667, 0.13], ["C", 0.3333, 0.5, 0.13], ["C", 0.5, 0.8333, 0.13], ["C", 0.5, 0.3333, 0.13], ["C", 0.6667, 0.6667, 0.13], ["C", 0.8333, 0.0, 0.13], ["C", 0.6667, 0.1667, 0.13], ["C", 0.8333, 0.5, 0.13], ["C", 0.0, 0.8333, 0.13], ["C", 0.0, 0.3333, 0.13], ["Si", 0.1667, 0.6667, 0.1734], ["Si", 0.3333, 0.0, 0.1734], ["Si", 0.1667, 0.1667, 0.1734], ["Si", 0.3333, 0.5, 0.1734], ["Si", 0.5, 0.8333, 0.1734], ["Si", 0.5, 0.3333, 0.1734], ["Si", 0.6667, 0.6667, 0.1734], ["Si", 0.8333, 0.0, 0.1734], ["Si", 0.6667, 0.1667, 0.1734], ["Si", 0.8333, 0.5, 0.1734], ["Si", 0.0, 0.8333, 0.1734], ["Si", 0.0, 0.3333, 0.1734], ["C", 1.0, 0.5, 0.1877], ["C", 0.1667, 0.8333, 0.1877], ["C", 0.0, 0.0, 0.1877], ["C", 0.1667, 0.3333, 0.1877], ["C", 0.3333, 0.6667, 0.1877], ["C", 0.3333, 0.1667, 0.1877], ["C", 0.5, 0.5, 0.1877], ["C", 0.6667, 0.8333, 0.1877], ["C", 0.5, 1.0, 0.1877], ["C", 0.6667, 0.3333, 0.1877], ["C", 0.8333, 0.6667, 0.1877], ["C", 0.8333, 0.1667, 0.1877], ["Si", 1.0, 0.5, 0.2311], ["Si", 0.1667, 0.8333, 0.2311], ["Si", 0.0, 0.0, 0.2311], ["Si", 0.1667, 0.3333, 0.2311], ["Si", 0.3333, 0.6667, 0.2311], ["Si", 0.3333, 0.1667, 0.2311], ["Si", 0.5, 0.5, 0.2311], ["Si", 0.6667, 0.8333, 0.2311], ["Si", 0.5, 1.0, 0.2311], ["Si", 0.6667, 0.3333, 0.2311], ["Si", 0.8333, 0.6667, 0.2311], ["Si", 0.8333, 0.1667, 0.2311], ["C", 0.1667, 0.6667, 0.2456], ["C", 0.3333, 0.0, 0.2456], ["C", 0.1667, 0.1667, 0.2456], ["C", 0.3333, 0.5, 0.2456], ["C", 0.5, 0.8333, 0.2456], ["C", 0.5, 0.3333, 0.2456], ["C", 0.6667, 0.6667, 0.2456], ["C", 0.8333, 0.0, 0.2456], ["C", 0.6667, 0.1667, 0.2456], ["C", 0.8333, 0.5, 0.2456], ["C", 0.0, 0.8333, 0.2456], ["C", 0.0, 0.3333, 0.2456], ["H", 0.1667, 0.6667, 0.2702], ["H", 0.3333, 0.0, 0.2702], ["H", 0.1667, 0.1667, 0.2702], ["H", 0.3333, 0.5, 0.2702], ["H", 0.5, 0.8333, 0.2702], ["H", 0.5, 0.3333, 0.2702], ["H", 0.6667, 0.6667, 0.2702], ["H", 0.8333, 0.0, 0.2702], ["H", 0.6667, 0.1667, 0.2702], ["H", 0.8333, 0.5, 0.2702], ["H", 0.0, 0.8333, 0.2702], ["H", 0.0, 0.3333, 0.2702], ["O", 0.9994, 0.3007, 0.8986], ["Ti", 0.688, 0.4939, 0.9371], ["O", 0.943, 0.2001, 0.8319], ["Ti", 0.2247, 0.966, 0.8652], ["N", 0.021, 0.6989, 0.7175], ["O", 0.8215, 0.6416, 0.9627], ["O", 0.1527, 0.8383, 0.6664], ["Ti", 0.2097, 0.7585, 0.6998], ["O", 0.6927, 0.25, 0.7203], ["O", 0.863, 0.5358, 0.7943], ["Zr", 0.1885, 0.2045, 0.7024], ["O", 0.0427, 0.8875, 0.894], ["O", 0.5878, 0.503, 0.7855], ["N", 0.6639, 0.8497, 0.9602], ["O", 0.6565, 0.1458, 0.9072], ["O", 0.1288, 0.996, 0.7205], ["O", 0.8293, 0.9557, 0.8731], ["Zr", 0.829, 0.7597, 0.881], ["N", 0.5128, 0.535, 0.6682], ["Zr", 0.3386, 0.5356, 0.6923], ["Ti", 0.9949, 0.8476, 0.6973], ["Ti", 0.3045, 0.7577, 0.8096], ["O", 0.6857, 0.8338, 0.6671], ["O", 0.9955, 0.3219, 0.7797], ["O", 0.6637, 0.3306, 0.6676], ["Zr", 0.3241, 0.275, 0.8275], ["N", 0.1697, 0.6274, 0.9042], ["Zr", 0.4501, 0.8316, 0.7452], ["Zr", 0.8079, 0.0171, 0.7011], ["O", 0.3031, 0.9649, 0.906], ["Ti", 0.5434, 0.7016, 0.935], ["Zr", 0.3281, 0.3493, 0.9304], ["O", 0.8195, 0.1487, 0.6667], ["O", 0.6846, 0.5185, 0.7183], ["O", 0.3754, 0.5331, 0.9088], ["Zr", 0.2658, 0.5547, 0.8707], ["Ti", 0.0019, 0.6392, 0.7645], ["O", 0.4171, 0.1256, 0.8552], ["O", 0.4061, 0.7229, 0.8422], ["O", 0.8079, 0.1538, 0.9619], ["O", 0.1751, 0.1701, 0.9088], ["N", 0.3368, 0.9249, 0.7228], ["O", 0.3898, 0.6753, 0.7807], ["O", 0.2839, 0.3907, 0.7974], ["O", 0.5136, 0.3465, 0.913], ["O", 0.9999, 0.4933, 0.9626], ["Zr", 0.4921, 0.1325, 0.6979], ["O", 0.9888, 0.5033, 0.6672], ["O", 0.8766, 0.6505, 0.8529], ["O", 0.0914, 0.8244, 0.7749], ["O", 0.1891, 0.3449, 0.9624], ["O", 0.4034, 0.219, 0.731], ["Zr", 0.9402, 0.0995, 0.7891], ["O", 0.4989, 0.9965, 0.9623], ["O", 0.389, 0.1761, 0.7945], ["N", 0.2891, 0.3948, 0.7309], ["O", 0.7944, 0.4621, 0.9068], ["Zr", 0.925, 0.3959, 0.819], ["O", 0.7333, 0.3459, 0.8434], ["O", 0.666, 0.3503, 0.9636], ["Zr", 0.6541, 0.8763, 0.8417], ["O", 0.6049, 0.0327, 0.8434], ["Zr", 0.3076, 0.7974, 0.9292], ["O", 0.0881, 0.5068, 0.8453], ["O", 0.3424, 0.1668, 0.6692], ["O", 0.8332, 0.8373, 0.7146], ["O", 0.5192, 0.3935, 0.8475], ["Zr", 0.0288, 0.1666, 0.8714], ["Zr", 0.5988, 0.2666, 0.882], ["O", 0.226, 0.842, 0.8391], ["O", 0.0031, 0.988, 0.9628], ["O", 0.5309, 0.6451, 0.7241], ["O", 0.6041, 0.9465, 0.7168], ["Zr", 0.8383, 0.4734, 0.699], ["O", 0.6799, 0.6588, 0.9147], ["O", 0.5084, 0.5101, 0.9616], ["O", 0.3568, 0.6805, 0.9621], ["O", 0.5111, 0.8367, 0.9126], ["O", 0.4931, 0.0094, 0.6648], ["O", 0.1507, 0.0813, 0.8469], ["O", 0.8341, 0.6665, 0.6679], ["Zr", 0.1486, 0.9959, 0.9336], ["O", 0.0003, 0.1686, 0.7165], ["O", 0.7137, 0.2403, 0.7875], ["O", 0.229, 0.3524, 0.8597], ["Ti", 0.8109, 0.2554, 0.7523], ["O", 0.1324, 0.606, 0.7875], ["Zr", 0.7009, 0.5372, 0.8254], ["Zr", 0.2512, 0.0221, 0.7613], ["Ti", 0.6617, 0.6647, 0.6934], ["O", 0.3178, 0.167, 0.9612], ["O", 0.1128, 0.0909, 0.7788], ["Zr", 0.9809, 0.4566, 0.9183], ["O", 0.1786, 0.8403, 0.9614], ["O", 0.8038, 0.0817, 0.7537], ["O", 0.9366, 0.4501, 0.7382], ["O", 0.7686, 0.918, 0.8051], ["O", 0.2682, 0.6457, 0.7256], ["O", 0.3121, 0.6873, 0.6664], ["O", 0.0045, 0.0023, 0.6676], ["Ti", 0.6528, 0.0256, 0.9379], ["Zr", 0.5026, 0.4399, 0.7453], ["N", 0.1957, 0.3495, 0.6692], ["Zr", 0.2169, 0.4758, 0.7663], ["Zr", 0.5319, 0.1144, 0.8128], ["N", 0.4105, 0.9296, 0.786], ["O", 0.6604, 0.6891, 0.8487]]}, "structure_after_r2scan": {"lattice_angstrom": [[9.228, 5.328, 0.0], [-9.228, 5.328, 0.0], [0.0, 0.0, 43.571]], "sites_fractional": [["Si", 0.9965, 0.4976, 0.6293], ["Si", 0.1634, 0.8335, 0.6283], ["Si", 1.0, 0.0012, 0.6298], ["Si", 0.1673, 0.3323, 0.6306], ["Si", 0.3285, 0.6715, 0.6283], ["Si", 0.3331, 0.1659, 0.6302], ["Si", 0.4999, 0.5041, 0.6293], ["Si", 0.6695, 0.8325, 0.6295], ["Si", 0.4997, 0.0005, 0.6282], ["Si", 0.6639, 0.331, 0.6292], ["Si", 0.8312, 0.6638, 0.629], ["Si", 0.8316, 0.1643, 0.6302], ["C", 0.1617, 0.6665, 0.6142], ["C", 0.3317, 0.9995, 0.6146], ["C", 0.1671, 0.1658, 0.6154], ["C", 0.3314, 0.503, 0.6152], ["C", 0.5011, 0.8335, 0.6153], ["C", 0.4979, 0.3337, 0.6156], ["C", 0.6677, 0.6668, 0.6143], ["C", 0.8338, 0.0001, 0.6149], ["C", 0.6668, 0.1667, 0.6146], ["C", 0.8306, 0.4981, 0.6148], ["C", 0.997, 0.833, 0.6151], ["C", 0.9993, 0.3318, 0.6158], ["Si", 0.1655, 0.6663, 0.571], ["Si", 0.3328, 0.0001, 0.5713], ["Si", 0.1667, 0.1664, 0.5717], ["Si", 0.3328, 0.5005, 0.5716], ["Si", 0.5006, 0.8332, 0.5715], ["Si", 0.4994, 0.3333, 0.5717], ["Si", 0.667, 0.6667, 0.5712], ["Si", 0.8336, 0.0001, 0.5715], ["Si", 0.6671, 0.1669, 0.5714], ["Si", 0.8325, 0.4995, 0.5713], ["Si", 0.9991, 0.8333, 0.5714], ["Si", 0.9998, 0.3328, 0.5719], ["C", 0.1667, 0.5, 0.5568], ["C", 0.3333, 0.8333, 0.5568], ["C", 0.1667, 1.0, 0.5568], ["C", 0.3333, 0.3333, 0.5568], ["C", 0.5, 0.6667, 0.5568], ["C", 0.5, 0.1667, 0.5568], ["C", 0.6667, 0.5, 0.5568], ["C", 0.8333, 0.8333, 0.5568], ["C", 0.6667, 1.0, 0.5568], ["C", 0.8333, 0.3333, 0.5568], ["C", 0.0, 0.6667, 0.5568], ["C", 0.0, 0.1667, 0.5568], ["Si", 0.1667, 0.5, 0.5134], ["Si", 0.3333, 0.8333, 0.5134], ["Si", 0.1667, 1.0, 0.5134], ["Si", 0.3333, 0.3333, 0.5134], ["Si", 0.5, 0.6667, 0.5134], ["Si", 0.5, 0.1667, 0.5134], ["Si", 0.6667, 0.5, 0.5134], ["Si", 0.8333, 0.8333, 0.5134], ["Si", 0.6667, 1.0, 0.5134], ["Si", 0.8333, 0.3333, 0.5134], ["Si", 0.0, 0.6667, 0.5134], ["Si", 0.0, 0.1667, 0.5134], ["C", 0.1667, 0.6667, 0.4989], ["C", 0.3333, 0.0, 0.4989], ["C", 0.1667, 0.1667, 0.4989], ["C", 0.3333, 0.5, 0.4989], ["C", 0.5, 0.8333, 0.4989], ["C", 0.5, 0.3333, 0.4989], ["C", 0.6667, 0.6667, 0.4989], ["C", 0.8333, 0.0, 0.4989], ["C", 0.6667, 0.1667, 0.4989], ["C", 0.8333, 0.5, 0.4989], ["C", 0.0, 0.8333, 0.4989], ["C", 0.0, 0.3333, 0.4989], ["Si", 0.1667, 0.6667, 0.4556], ["Si", 0.3333, 0.0, 0.4556], ["Si", 0.1667, 0.1667, 0.4556], ["Si", 0.3333, 0.5, 0.4556], ["Si", 0.5, 0.8333, 0.4556], ["Si", 0.5, 0.3333, 0.4556], ["Si", 0.6667, 0.6667, 0.4556], ["Si", 0.8333, 0.0, 0.4556], ["Si", 0.6667, 0.1667, 0.4556], ["Si", 0.8333, 0.5, 0.4556], ["Si", 0.0, 0.8333, 0.4556], ["Si", 0.0, 0.3333, 0.4556], ["C", 1.0, 0.5, 0.4413], ["C", 0.1667, 0.8333, 0.4413], ["C", 0.0, 0.0, 0.4413], ["C", 0.1667, 0.3333, 0.4413], ["C", 0.3333, 0.6667, 0.4413], ["C", 0.3333, 0.1667, 0.4413], ["C", 0.5, 0.5, 0.4413], ["C", 0.6667, 0.8333, 0.4413], ["C", 0.5, 1.0, 0.4413], ["C", 0.6667, 0.3333, 0.4413], ["C", 0.8333, 0.6667, 0.4413], ["C", 0.8333, 0.1667, 0.4413], ["Si", 1.0, 0.5, 0.3978], ["Si", 0.1667, 0.8333, 0.3978], ["Si", 0.0, 0.0, 0.3978], ["Si", 0.1667, 0.3333, 0.3978], ["Si", 0.3333, 0.6667, 0.3978], ["Si", 0.3333, 0.1667, 0.3978], ["Si", 0.5, 0.5, 0.3978], ["Si", 0.6667, 0.8333, 0.3978], ["Si", 0.5, 1.0, 0.3978], ["Si", 0.6667, 0.3333, 0.3978], ["Si", 0.8333, 0.6667, 0.3978], ["Si", 0.8333, 0.1667, 0.3978], ["C", 0.1667, 0.6667, 0.3833], ["C", 0.3333, 0.0, 0.3833], ["C", 0.1667, 0.1667, 0.3833], ["C", 0.3333, 0.5, 0.3833], ["C", 0.5, 0.8333, 0.3833], ["C", 0.5, 0.3333, 0.3833], ["C", 0.6667, 0.6667, 0.3833], ["C", 0.8333, 0.0, 0.3833], ["C", 0.6667, 0.1667, 0.3833], ["C", 0.8333, 0.5, 0.3833], ["C", 0.0, 0.8333, 0.3833], ["C", 0.0, 0.3333, 0.3833], ["H", 0.1667, 0.6667, 0.3588], ["H", 0.3333, 0.0, 0.3588], ["H", 0.1667, 0.1667, 0.3588], ["H", 0.3333, 0.5, 0.3588], ["H", 0.5, 0.8333, 0.3588], ["H", 0.5, 0.3333, 0.3588], ["H", 0.6667, 0.6667, 0.3588], ["H", 0.8333, 0.0, 0.3588], ["H", 0.6667, 0.1667, 0.3588], ["H", 0.8333, 0.5, 0.3588], ["H", 0.0, 0.8333, 0.3588], ["H", 0.0, 0.3333, 0.3588], ["Si", 0.0005, 0.4972, 0.9989], ["Si", 0.1674, 0.8314, 0.9997], ["Si", 0.9998, 0.9978, 0.9999], ["Si", 0.1694, 0.3335, 0.999], ["Si", 0.338, 0.6675, 0.9998], ["Si", 0.3311, 0.1664, 0.9991], ["Si", 0.5026, 0.5026, 0.0002], ["Si", 0.6694, 0.8364, 0.9994], ["Si", 0.4997, 0.9996, 0.0008], ["Si", 0.6674, 0.3349, 0.0007], ["Si", 0.8336, 0.6633, 0.9999], ["Si", 0.8319, 0.1644, 0.9994], ["C", 0.1683, 0.6654, 0.0132], ["C", 0.3329, 0.0003, 0.0137], ["C", 0.1662, 0.1659, 0.0141], ["C", 0.3353, 0.5007, 0.0141], ["C", 0.5016, 0.8343, 0.0148], ["C", 0.4986, 0.3332, 0.0138], ["C", 0.6686, 0.6682, 0.014], ["C", 0.8352, 0.0006, 0.0141], ["C", 0.6665, 0.1669, 0.0141], ["C", 0.8358, 0.499, 0.0147], ["C", 0.0007, 0.8309, 0.0138], ["C", 0.0005, 0.3312, 0.0131], ["Si", 0.1668, 0.6663, 0.0573], ["Si", 0.3331, 0.0001, 0.0575], ["Si", 0.1665, 0.1666, 0.0574], ["Si", 0.3338, 0.5001, 0.0576], ["Si", 0.5003, 0.8333, 0.0578], ["Si", 0.4992, 0.3331, 0.0575], ["Si", 0.6669, 0.6671, 0.0575], ["Si", 0.8337, 0.0001, 0.0575], ["Si", 0.6667, 0.1667, 0.0577], ["Si", 0.8341, 0.4998, 0.0577], ["Si", 0.0, 0.8325, 0.0575], ["Si", 0.9999, 0.3325, 0.0571], ["C", 0.1667, 0.5, 0.0721], ["C", 0.3333, 0.8333, 0.0721], ["C", 0.1667, 1.0, 0.0721], ["C", 0.3333, 0.3333, 0.0721], ["C", 0.5, 0.6667, 0.0721], ["C", 0.5, 0.1667, 0.0721], ["C", 0.6667, 0.5, 0.0721], ["C", 0.8333, 0.8333, 0.0721], ["C", 0.6667, 1.0, 0.0721], ["C", 0.8333, 0.3333, 0.0721], ["C", 0.0, 0.6667, 0.0721], ["C", 0.0, 0.1667, 0.0721], ["Si", 0.1667, 0.5, 0.1156], ["Si", 0.3333, 0.8333, 0.1156], ["Si", 0.1667, 1.0, 0.1156], ["Si", 0.3333, 0.3333, 0.1156], ["Si", 0.5, 0.6667, 0.1156], ["Si", 0.5, 0.1667, 0.1156], ["Si", 0.6667, 0.5, 0.1156], ["Si", 0.8333, 0.8333, 0.1156], ["Si", 0.6667, 1.0, 0.1156], ["Si", 0.8333, 0.3333, 0.1156], ["Si", 0.0, 0.6667, 0.1156], ["Si", 0.0, 0.1667, 0.1156], ["C", 0.1667, 0.6667, 0.13], ["C", 0.3333, 0.0, 0.13], ["C", 0.1667, 0.1667, 0.13], ["C", 0.3333, 0.5, 0.13], ["C", 0.5, 0.8333, 0.13], ["C", 0.5, 0.3333, 0.13], ["C", 0.6667, 0.6667, 0.13], ["C", 0.8333, 0.0, 0.13], ["C", 0.6667, 0.1667, 0.13], ["C", 0.8333, 0.5, 0.13], ["C", 0.0, 0.8333, 0.13], ["C", 0.0, 0.3333, 0.13], ["Si", 0.1667, 0.6667, 0.1734], ["Si", 0.3333, 0.0, 0.1734], ["Si", 0.1667, 0.1667, 0.1734], ["Si", 0.3333, 0.5, 0.1734], ["Si", 0.5, 0.8333, 0.1734], ["Si", 0.5, 0.3333, 0.1734], ["Si", 0.6667, 0.6667, 0.1734], ["Si", 0.8333, 0.0, 0.1734], ["Si", 0.6667, 0.1667, 0.1734], ["Si", 0.8333, 0.5, 0.1734], ["Si", 0.0, 0.8333, 0.1734], ["Si", 0.0, 0.3333, 0.1734], ["C", 1.0, 0.5, 0.1877], ["C", 0.1667, 0.8333, 0.1877], ["C", 0.0, 0.0, 0.1877], ["C", 0.1667, 0.3333, 0.1877], ["C", 0.3333, 0.6667, 0.1877], ["C", 0.3333, 0.1667, 0.1877], ["C", 0.5, 0.5, 0.1877], ["C", 0.6667, 0.8333, 0.1877], ["C", 0.5, 1.0, 0.1877], ["C", 0.6667, 0.3333, 0.1877], ["C", 0.8333, 0.6667, 0.1877], ["C", 0.8333, 0.1667, 0.1877], ["Si", 1.0, 0.5, 0.2311], ["Si", 0.1667, 0.8333, 0.2311], ["Si", 0.0, 0.0, 0.2311], ["Si", 0.1667, 0.3333, 0.2311], ["Si", 0.3333, 0.6667, 0.2311], ["Si", 0.3333, 0.1667, 0.2311], ["Si", 0.5, 0.5, 0.2311], ["Si", 0.6667, 0.8333, 0.2311], ["Si", 0.5, 1.0, 0.2311], ["Si", 0.6667, 0.3333, 0.2311], ["Si", 0.8333, 0.6667, 0.2311], ["Si", 0.8333, 0.1667, 0.2311], ["C", 0.1667, 0.6667, 0.2456], ["C", 0.3333, 0.0, 0.2456], ["C", 0.1667, 0.1667, 0.2456], ["C", 0.3333, 0.5, 0.2456], ["C", 0.5, 0.8333, 0.2456], ["C", 0.5, 0.3333, 0.2456], ["C", 0.6667, 0.6667, 0.2456], ["C", 0.8333, 0.0, 0.2456], ["C", 0.6667, 0.1667, 0.2456], ["C", 0.8333, 0.5, 0.2456], ["C", 0.0, 0.8333, 0.2456], ["C", 0.0, 0.3333, 0.2456], ["H", 0.1667, 0.6667, 0.2702], ["H", 0.3333, 0.0, 0.2702], ["H", 0.1667, 0.1667, 0.2702], ["H", 0.3333, 0.5, 0.2702], ["H", 0.5, 0.8333, 0.2702], ["H", 0.5, 0.3333, 0.2702], ["H", 0.6667, 0.6667, 0.2702], ["H", 0.8333, 0.0, 0.2702], ["H", 0.6667, 0.1667, 0.2702], ["H", 0.8333, 0.5, 0.2702], ["H", 0.0, 0.8333, 0.2702], ["H", 0.0, 0.3333, 0.2702], ["O", 0.0203, 0.3198, 0.8879], ["Ti", 0.6913, 0.4951, 0.9372], ["O", 0.9615, 0.1869, 0.827], ["Ti", 0.2384, 0.9609, 0.8653], ["N", 0.0227, 0.6908, 0.7164], ["O", 0.822, 0.6443, 0.9626], ["O", 0.1531, 0.8328, 0.6664], ["Ti", 0.2138, 0.7539, 0.6997], ["O", 0.6693, 0.2494, 0.723], ["O", 0.885, 0.5091, 0.7954], ["Zr", 0.1882, 0.191, 0.703], ["O", 0.0475, 0.8866, 0.8931], ["O", 0.6224, 0.4952, 0.7833], ["N", 0.6625, 0.8444, 0.9599], ["O", 0.6661, 0.144, 0.9075], ["O", 0.1359, 0.9822, 0.7193], ["O", 0.8454, 0.9453, 0.8657], ["Zr", 0.8378, 0.751, 0.8784], ["N", 0.51, 0.5317, 0.6682], ["Zr", 0.3305, 0.5219, 0.6907], ["Ti", 0.9952, 0.8377, 0.6968], ["Ti", 0.3035, 0.7314, 0.8103], ["O", 0.6895, 0.8303, 0.667], ["O", 0.0031, 0.321, 0.7774], ["O", 0.6612, 0.3246, 0.6672], ["Zr", 0.3416, 0.2722, 0.8236], ["N", 0.1655, 0.6208, 0.9018], ["Zr", 0.4516, 0.8125, 0.7456], ["Zr", 0.8079, 0.0105, 0.7011], ["O", 0.3039, 0.9583, 0.9071], ["Ti", 0.546, 0.698, 0.9338], ["Zr", 0.331, 0.3444, 0.9307], ["O", 0.8252, 0.1486, 0.6677], ["O", 0.6775, 0.5121, 0.7181], ["O", 0.3749, 0.5251, 0.9079], ["Zr", 0.2638, 0.5401, 0.869], ["Ti", 0.0045, 0.6339, 0.7633], ["O", 0.4337, 0.1112, 0.8571], ["O", 0.4157, 0.7059, 0.8423], ["O", 0.8092, 0.1496, 0.9616], ["O", 0.1775, 0.1698, 0.9079], ["N", 0.3432, 0.9176, 0.7231], ["O", 0.3991, 0.6581, 0.7815], ["O", 0.3312, 0.3875, 0.7884], ["O", 0.519, 0.348, 0.9126], ["O", 0.0025, 0.4916, 0.9614], ["Zr", 0.483, 0.1277, 0.6976], ["O", 0.9844, 0.4962, 0.6668], ["O", 0.8945, 0.6433, 0.8524], ["O", 0.0741, 0.8165, 0.7748], ["O", 0.1882, 0.3416, 0.9618], ["O", 0.3902, 0.2107, 0.7307], ["Zr", 0.9497, 0.0984, 0.7768], ["O", 0.4988, 0.9951, 0.9623], ["O", 0.3954, 0.1544, 0.794], ["N", 0.2792, 0.3843, 0.729], ["O", 0.8025, 0.4662, 0.9079], ["Zr", 0.9302, 0.3635, 0.8219], ["O", 0.7624, 0.3449, 0.8485], ["O", 0.6663, 0.3493, 0.9634], ["Zr", 0.6718, 0.8609, 0.8336], ["O", 0.621, 0.0101, 0.8425], ["Zr", 0.3028, 0.7871, 0.9289], ["O", 0.133, 0.5221, 0.8316], ["O", 0.339, 0.1613, 0.6687], ["O", 0.8321, 0.8272, 0.7143], ["O", 0.5361, 0.3763, 0.8445], ["Zr", 0.0437, 0.1561, 0.8668], ["Zr", 0.6088, 0.2664, 0.8829], ["O", 0.2439, 0.8386, 0.8392], ["O", 0.0047, 0.9872, 0.9625], ["O", 0.5223, 0.6303, 0.7253], ["O", 0.6041, 0.9131, 0.7163], ["Zr", 0.8308, 0.47, 0.6975], ["O", 0.6832, 0.6604, 0.9128], ["O", 0.5101, 0.5102, 0.9612], ["O", 0.3532, 0.6752, 0.9619], ["O", 0.5089, 0.8331, 0.9133], ["O", 0.4965, 0.0072, 0.6654], ["O", 0.1732, 0.0794, 0.8457], ["O", 0.8311, 0.6581, 0.668], ["Zr", 0.1472, 0.9917, 0.9332], ["O", 0.0004, 0.1247, 0.7257], ["O", 0.7149, 0.2232, 0.7932], ["O", 0.2422, 0.3471, 0.8539], ["Ti", 0.7939, 0.2662, 0.7541], ["O", 0.1596, 0.6285, 0.7773], ["Zr", 0.7245, 0.5211, 0.8238], ["Zr", 0.2503, 0.0046, 0.7618], ["Ti", 0.6566, 0.6571, 0.6951], ["O", 0.318, 0.1646, 0.9609], ["O", 0.1295, 0.0927, 0.7781], ["Zr", 0.9836, 0.4474, 0.9169], ["O", 0.177, 0.837, 0.9611], ["O", 0.7894, 0.1014, 0.7472], ["O", 0.9265, 0.4447, 0.7361], ["O", 0.7788, 0.9214, 0.7951], ["O", 0.27, 0.6349, 0.7242], ["O", 0.3103, 0.681, 0.6662], ["O", 0.0042, 0.0005, 0.6683], ["Ti", 0.6509, 0.0186, 0.9384], ["Zr", 0.493, 0.4285, 0.7477], ["N", 0.1844, 0.3316, 0.6696], ["Zr", 0.2207, 0.469, 0.7649], ["Zr", 0.5269, 0.0824, 0.8148], ["N", 0.4106, 0.9069, 0.7866], ["O", 0.6793, 0.6774, 0.8433]]}, "definitions": "The barrier for holes is the channel's valence edge less the insulator's, and that for electrons is the insulator's conduction edge less the channel's. By our own rule, the glass's valence edge passes over one filled level for every 20 anions, which in oxides usually puts it 0.2 to 0.7 eV under the highest, and with nitrogen can put it further. Its conduction edge passes over up to as many empty levels that are spread over fewer than ten atoms.", "run_times": ["r²SCAN and HSE06 on the channel's crystal (8 atoms): 8 s on 16 vCPUs (Intel Xeon).", "melt, quench and vibrations of the glass with PET-MAD, 6 runs (99 atoms): 1,753 to 3,005 s each on 4 vCPUs (AMD EPYC).", "r²SCAN relaxation of the glass in the DFT code, 6 runs (99 atoms): 328 to 1,678 s each on 16 vCPUs (Intel Xeon).", "levels of the glass in the DFT code, once with HSE06 and twice with dielectric-dependent PBE0, 6 runs (99 atoms): 212 to 726 s each on 16 vCPUs (AMD EPYC, Intel Xeon).", "melt and quench of the insulator on the channel with PET-MAD, 10 runs (275 atoms): 1,166 to 2,054 s each on 16 vCPUs (AMD EPYC, Intel Xeon).", "r²SCAN relaxation of the stack in the DFT code, 10 runs (371 atoms): 227 to 469 s each on 16 vCPUs (AMD EPYC, Intel Xeon)."]}